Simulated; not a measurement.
{"material": "amorphous Si₅₆B₃₂Mg₁₂ oxide", "family": "silicate glasses and oxynitrides", "design": {"base": "Si", "second": "Mg", "second_percent": 12, "third": "B", "third_percent": 32, "fourth": null, "fourth_percent": 0, "nitrogen": 0}, "nominal_atomic_percent": {"B": 11.76, "Mg": 4.41, "O": 63.24, "Si": 20.59}, "method": "One cell of this glass, which learned potentials quenched from the melt and DFT then relaxed. One cell's values scatter about the glass's. Springs kept the hot anions from pairing. So fast a quench leaves more disorder than a real glass has, and the composition may really crystallise or unmix. VASP then calculated the cells in r²SCAN+rVV10 at one k-point, without spin. A cell counts as relaxed if no force is over 0.15 eV/Å. A learned potential proposes how the ions follow a strain or a field, and directions in which it slides are pinned. That can leave one cell's modulus a fifth too high. The moduli are Voigt's averages, an upper bound. Neighbours are counted within 1.32 times the cation's usual distance to its three nearest anions, and their means are over the cations. The mean bond length averages each kind of bond's median. The formation energy is from the elements' crystals and molecules, whose runs had their own cutoff and k-meshes, with no correction. The electrons' responses are plain r²SCAN's. The spectrum is of independent electrons on a finer mesh, with the empty bands raised by HSE06's shift. Tauc's line is fitted where α is 30,000 to 200,000 per cm, and no gap is given where it ends well below the cells' lowest transitions. The index is at 633 nm, from ε∞ in a finite field, with that spectrum's dispersion.", "check_against_measurements": {"summary": "Against measurements on dense films and bulk glasses of oxides and oxynitrides, this method's mean error, and its root-mean-square error in a change, were: density 1% low and 5% (45 cases); Young's modulus 18% low and 21% (29 cases); index 1% high and 3% (34 cases); dielectric constant κ 3% low and 37% (76 cases); Tauc gap 13% low and 23% (31 cases, and 1 with no value). Over amorphous materials of all sorts, they were 1% high and 2% for 50 bond lengths, and 1% high and 13% for 53 coordination numbers. No formation energy or thermal conductivity was compared.", "properties": {"density": {"bar": "met", "least_change_taken_as_resolved": "12%"}, "Young's modulus": {"bar": "missed, with an error in a change of 21% (23% among films), against a bar of 11% and 64% for predicting no change", "least_change_taken_as_resolved": "26%"}, "refractive index": {"bar": "missed, with an error in a change of 4.1% among films, against a bar of 3.5% and 19% for predicting no change", "least_change_taken_as_resolved": "7%"}, "dielectric constant κ": {"bar": "missed, with an error in a change of 37% (45% among films), against a bar of 15% and 90% for predicting no change", "least_change_taken_as_resolved": "57%"}, "Tauc gap": {"bar": "missed, with an error in a change of 23%, against a bar of 9% and 39% for predicting no change", "least_change_taken_as_resolved": "26%"}, "mean bond length": {"bar": "missed, with an error in a change of 2.7% among films, against a bar of 2% and 22% for predicting no change", "least_change_taken_as_resolved": "4%"}, "mean coordination number": {"bar": "missed, with an error in a change of 13% (15% among films), against a bar of 10% and 69% for predicting no change", "least_change_taken_as_resolved": "17%"}}}, "atoms_in_the_cell": {"B": 12, "Mg": 5, "O": 65, "Si": 21}, "density_g_per_cm3": 2.192, "youngs_modulus_gpa": 52.147, "mean_coordination": 3.711, "mean_bond_length_angstrom": 1.621, "formation_energy_ev_per_atom": -2.811, "static_dielectric_constant": 4.307, "refractive_index": 1.483, "tauc_gap_ev": 7.22, "bulk_modulus_gpa": 30.994, "shear_modulus_gpa": 21.379, "electronic_dielectric_constant": 2.176, "hse06_gap_between_levels_at_gamma_ev": 6.111, "failures": [], "structure_from_the_learned_potential": {"cubic_cell_side_angstrom": 11.32, "positions_angstrom": {"B": [[8.986, 4.88, 5.227], [7.975, 3.414, 9.408], [6.564, 9.828, 8.614], [4.204, 7.512, 4.819], [3.102, 0.778, 4.782], [7.805, 7.73, 8.501], [9.155, 0.48, 11.153], [8.945, 10.657, 6.252], [4.141, 9.931, 5.105], [0.743, 3.217, 0.606], [0.645, 1.164, 3.967], [0.488, 2.451, 6.0]], "Mg": [[6.604, 3.485, 3.868], [9.138, 1.901, 4.349], [9.244, 7.741, 6.364], [9.501, 10.128, 9.417], [8.866, 9.695, 4.143]], "O": [[4.263, 3.565, 10.587], [1.186, 3.579, 6.203], [1.384, 9.437, 3.734], [4.014, 6.524, 3.938], [1.485, 7.337, 0.536], [10.315, 7.774, 8.073], [8.466, 6.959, 9.65], [2.029, 5.816, 7.228], [10.807, 3.76, 0.645], [0.666, 10.516, 5.977], [5.648, 7.212, 2.055], [6.273, 6.602, 10.937], [3.818, 3.916, 6.553], [2.352, 3.706, 8.682], [11.246, 2.121, 4.706], [3.992, 7.22, 6.138], [2.01, 0.838, 10.593], [2.869, 8.241, 8.145], [8.673, 5.283, 0.236], [6.394, 9.149, 0.41], [9.082, 0.188, 5.2], [6.725, 11.168, 8.5], [1.987, 1.131, 4.047], [8.497, 10.53, 11.305], [9.755, 10.864, 7.434], [8.679, 1.551, 0.565], [4.064, 7.919, 0.048], [6.694, 0.163, 1.607], [3.404, 1.499, 5.872], [10.408, 8.667, 4.888], [7.475, 2.244, 8.961], [6.236, 2.651, 0.891], [5.797, 2.607, 5.292], [1.582, 9.575, 10.595], [1.078, 2.129, 1.361], [0.083, 9.459, 1.46], [9.306, 3.519, 9.729], [3.753, 1.693, 1.034], [0.21, 1.584, 7.002], [7.582, 7.141, 7.402], [1.674, 3.777, 11.139], [5.592, 4.688, 2.871], [9.404, 6.024, 5.437], [5.363, 1.211, 10.256], [7.718, 9.083, 8.906], [2.942, 5.815, 10.235], [3.82, 11.021, 4.348], [10.6, 8.302, 10.582], [2.112, 11.063, 1.698], [3.497, 5.801, 1.498], [5.406, 9.141, 8.501], [11.275, 0.262, 3.184], [7.16, 4.532, 9.556], [0.719, 10.88, 8.58], [1.463, 7.979, 5.901], [3.993, 10.006, 6.462], [8.266, 9.517, 6.089], [7.81, 2.199, 2.959], [4.505, 8.797, 4.436], [8.181, 9.445, 2.441], [8.552, 3.718, 4.952], [3.316, 10.674, 8.909], [5.127, 1.917, 7.756], [10.113, 0.463, 10.256], [10.754, 5.694, 10.005]], "Si": [[6.13, 1.333, 8.842], [0.013, 11.311, 7.217], [10.198, 7.128, 9.495], [4.897, 2.294, 0.052], [9.946, 4.519, 10.84], [2.847, 4.205, 10.135], [7.46, 10.095, 1.21], [0.6, 9.095, 5.128], [7.548, 5.788, 10.5], [2.979, 6.723, 0.265], [1.905, 10.845, 9.67], [2.365, 4.241, 7.154], [0.906, 10.376, 2.516], [2.556, 7.285, 6.863], [0.623, 8.654, 0.161], [7.363, 1.64, 1.528], [2.265, 1.109, 0.854], [4.732, 5.96, 2.598], [5.603, 7.773, 0.559], [4.632, 2.503, 6.317], [3.905, 9.49, 7.986]]}}, "structure_relaxed_by_dft": {"cubic_cell_side_angstrom": 11.254, "positions_angstrom": {"B": [[8.955, 4.846, 5.253], [7.965, 3.346, 9.367], [6.537, 9.722, 8.528], [4.158, 7.468, 4.791], [3.053, 0.792, 4.779], [7.768, 7.63, 8.427], [9.165, 0.474, 11.09], [8.853, 10.591, 6.264], [4.102, 9.886, 5.071], [0.774, 3.208, 0.656], [0.609, 1.196, 3.912], [0.43, 2.477, 5.929]], "Mg": [[6.546, 3.465, 3.856], [9.037, 1.914, 4.384], [9.209, 7.681, 6.312], [9.431, 10.04, 9.397], [8.771, 9.672, 4.132]], "O": [[4.251, 3.528, 10.495], [1.167, 3.575, 6.125], [1.377, 9.38, 3.712], [3.957, 6.473, 3.914], [1.447, 7.289, 0.487], [10.285, 7.692, 8.002], [8.432, 6.857, 9.572], [1.985, 5.78, 7.211], [10.766, 3.745, 0.707], [0.621, 10.494, 5.916], [5.592, 7.165, 2.029], [6.235, 6.565, 10.852], [3.799, 3.909, 6.501], [2.316, 3.634, 8.611], [11.118, 2.151, 4.632], [3.939, 7.181, 6.113], [2.054, 0.878, 10.558], [2.817, 8.204, 8.127], [8.622, 5.233, 0.266], [6.335, 9.114, 0.389], [8.976, 0.205, 5.218], [6.683, 11.064, 8.399], [1.948, 1.18, 4.044], [8.433, 10.486, 11.197], [9.687, 10.785, 7.437], [8.701, 1.549, 0.572], [4.018, 7.887, 0.014], [6.659, 0.21, 1.575], [3.335, 1.475, 5.903], [10.314, 8.632, 4.838], [7.493, 2.175, 8.888], [6.276, 2.694, 0.831], [5.721, 2.513, 5.222], [1.557, 9.551, 10.513], [1.137, 2.136, 1.424], [0.067, 9.41, 1.442], [9.294, 3.47, 9.7], [3.809, 1.689, 1.07], [0.097, 1.626, 6.928], [7.549, 7.04, 7.326], [1.675, 3.758, 11.083], [5.52, 4.634, 2.833], [9.486, 5.94, 5.472], [5.384, 1.175, 10.207], [7.69, 8.982, 8.838], [2.927, 5.773, 10.121], [3.778, 10.983, 4.321], [10.506, 8.269, 10.5], [2.136, 10.989, 1.706], [3.44, 5.766, 1.46], [5.384, 9.025, 8.424], [11.195, 0.266, 3.142], [7.123, 4.444, 9.525], [0.8, 10.904, 8.486], [1.418, 7.949, 5.887], [3.94, 9.957, 6.43], [8.189, 9.441, 6.086], [7.787, 2.222, 2.945], [4.475, 8.751, 4.404], [8.13, 9.419, 2.411], [8.425, 3.722, 4.986], [3.366, 10.621, 8.904], [5.113, 1.928, 7.728], [10.149, 0.416, 10.221], [10.723, 5.65, 9.984]], "Si": [[6.124, 1.296, 8.778], [11.245, 0.031, 7.176], [10.155, 7.059, 9.431], [4.918, 2.287, 0.043], [9.911, 4.478, 10.819], [2.828, 4.158, 10.05], [7.402, 10.063, 1.176], [0.571, 9.058, 5.095], [7.501, 5.719, 10.448], [2.939, 6.681, 0.216], [1.934, 10.83, 9.619], [2.336, 4.212, 7.097], [0.902, 10.317, 2.494], [2.506, 7.247, 6.846], [0.602, 8.622, 0.135], [7.367, 1.671, 1.505], [2.314, 1.114, 0.891], [4.666, 5.915, 2.568], [5.552, 7.736, 0.534], [4.585, 2.476, 6.29], [3.882, 9.427, 7.95]]}}, "run_times": ["melt and quench on the learned potential PET-MAD-S 1.6 (with VASP's single points, to correct its pressure), 6 runs (101 to 103 atoms): 3,037 to 4,124 s each on 4 vCPUs (Intel Xeon).", "r²SCAN+rVV10 relaxation in VASP, 6 runs (101 to 103 atoms): 296 to 671 s each on 16 vCPUs (AMD EPYC, Intel Xeon).", "r²SCAN response to a field in VASP, 4 runs (101 to 103 atoms): 1,141 to 1,776 s each on 16 vCPUs (AMD EPYC).", "r²SCAN response to a field in VASP (again, by damped steps, as the Born charges had missed their sum rule), 3 runs (101 to 103 atoms): 1,256 to 2,176 s each on 16 vCPUs (AMD EPYC).", "r²SCAN+rVV10 force constants in VASP, 4 runs (101 to 103 atoms): 475 to 853 s each on 16 vCPUs (AMD EPYC, Intel Xeon).", "r²SCAN+rVV10 elastic constants in VASP, 5 runs (101 to 103 atoms): 903 to 2,032 s each on 16 vCPUs (AMD EPYC, Intel Xeon).", "HSE06 levels in VASP, 4 runs (101 to 103 atoms): 154 to 197 s each on 16 vCPUs (AMD EPYC, Intel Xeon).", "r²SCAN optical spectrum in VASP, 4 runs (101 to 103 atoms): 419 to 881 s each on 16 vCPUs (AMD EPYC, Intel Xeon).", "r²SCAN+rVV10 elastic constants in VASP, with no result: 855 s on 16 vCPUs (Intel Xeon)."]}